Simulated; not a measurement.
{"formula": "Mg2Rh5AlSi2", "space_group": "P4/mbm", "property": "electric field gradients and quadrupole couplings", "method": {"name": "r²SCAN", "program": "dft", "known_error": "In our tests on 74 crystals, 83 quadrupole couplings of various elements lay typically 10% from the measured ones, and within 25% four times in five, though small ones can be far off."}, "notes": ["The gradients are for atoms at rest. Vzz is the tensor's principal value of largest size. A coupling is the size of eQVzz/h, for the isotope's tabulated quadrupole moment Q (Stone, IAEA, INDC(NDS)-0833, 2021). A site's number counts its element's sites in the structure's order."], "caution": "Some of these results are doubtful; see the notes after them.", "structure": {"cell": {"a": 9.592, "c": 3.153}, "sites": [["Mg", "4g", 0.1711, 0.6711, 0], ["Rh", "2c", 0, 0.5, 0.5], ["Rh", "8j", 0.0729, 0.2024, 0.5], ["Al", "2a", 0, 0, 0], ["Si", "4g", 0.3702, 0.8702, 0]], "relaxed_in": "r²SCAN", "starting_structure": "a calculated one from the Alexandria database"}, "values": {"sites": {"Mg": {"Vzz_1e21_V_per_m2": 0.83, "asymmetry": 0.83, "isotope": "25Mg", "quadrupole_coupling_size_MHz": 4.02, "highest_NQR_line_MHz": 1.09}, "Rh1": {"Vzz_1e21_V_per_m2": 2.57, "asymmetry": 0.96}, "Rh2": {"Vzz_1e21_V_per_m2": -4.48, "asymmetry": 1.0}, "Al": {"Vzz_1e21_V_per_m2": 0.83, "asymmetry": 0.0, "Vzz_axis": "along c", "isotope": "27Al", "quadrupole_coupling_size_MHz": 2.96, "highest_NQR_line_MHz": 0.887}, "Si": {"Vzz_1e21_V_per_m2": -1.34, "asymmetry": 0.53}}}, "ground_state": {"method": "r²SCAN", "program": "dft", "energy_above_hull_meV_per_atom": 46, "magnetic_order": "none"}, "notes_on_the_results": {"notes": ["By Löwdin's projections, Al's p orbital along the axis of Vzz holds 0.68 electrons, and the two across it 0.83 each on average. These counts move charge from anions to cations, so they compare only between sites with like neighbours, and to about 0.03 electron. In our tests an imbalance of under 0.2 electron followed the gradient poorly.", "At Mg, Rh1, Rh2 and Si, a coarser mesh of k-points may change the gradient by up to a quarter, or by 0.04 × 10²¹ V/m² where it is small.", "Where the asymmetry is near 1, Vzz's sign and axis say little."]}, "run_times": {"this_property": ["r²SCAN single point with electric field gradients, 2 runs (20 atoms): 12 s (324 k-points) and 17 s (640 k-points) on 16 vCPUs (AMD EPYC).", "r²SCAN single point (20 atoms, 324 k-points): 18 s on 16 vCPUs (AMD EPYC).", "Together these used 13 vCPU-minutes."]}}